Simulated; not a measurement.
{"formula": "LaAg4Si2", "space_group": "Cmmm", "property": "relaxed structure and formation energy", "method": {"name": "r²SCAN", "program": "dft", "known_error": "On alloys and other crystals with few anions or none in our tests, it missed measured formation enthalpies by 0.05 eV per atom and volumes by 1.5% on average. Its competing phases and elements may have used any of our builds. Put on one zero, their energies agreed within 0.13 meV per atom in nine of ten, but about one magnetic run in fifty ended in another state."}, "notes": ["A learned potential took the relaxation's first steps, and DFT finished it. No distortion of lower symmetry was looked for, except any that an order of spins or orbitals brings, so the crystal may be unstable against one.", "The hull is built from a list of measured and predicted phases of these elements, in the same method. Most of those were relaxed by a learned potential and then loosely by DFT, which in a few left the potential's cell as it was.", "In our tests the cohesive energies of 22 transition metals missed by 0.4 eV per atom on average, and a compound carries its elements' errors in proportion.", "The states at the Fermi level are averaged over about 0.1 eV.", "A label such as Ag1 counts that element's sites, in the structure's order.", "The formation energy is relative to double hcp La, fcc Ag and diamond Si.", "Our list of phases has no other structure of this formula, so none was compared."], "structure": {"cell": {"a": 4.306, "b": 14.442, "c": 4.301}, "sites": [["La", "2a", 0, 0, 0], ["Ag", "4i", 0, 0.3188, 0], ["Ag", "4j", 0, 0.1811, 0.5], ["Si", "4j", 0, 0.4184, 0.5]], "relaxed_in": "r²SCAN", "before_relaxation": {"source": "a calculated one from the Open Quantum Materials Database", "space_group": "Cmmm", "cell": {"a": 4.334, "b": 14.302, "c": 4.328}, "sites": [["La", "2a", 0, 0, 0], ["Ag", "4i", 0, 0.3195, 0], ["Ag", "4j", 0, 0.1805, 0.5], ["Si", "4j", 0, 0.4182, 0.5]]}}, "values": {"formation_energy_eV_per_atom": -0.313, "energy_above_hull_meV_per_atom": 37, "cohesive_energy_eV_per_atom": 3.85, "band_gap_eV": 0.0, "states_at_fermi_level_per_eV_per_atom": 0.34, "unenhanced_sommerfeld_coefficient_mJ_per_K2_per_mol_of_atoms": 0.8, "density_g_per_cm3": 7.78, "volume_Å3_per_atom": 19.1, "magnetic_order": "none", "dimensions_of_bonding": 3, "is_polar": false, "nearest_neighbours_Å": {"Si–Si": 2.36, "Ag–Si": 2.59, "La–Si": 3.26}, "neighbours": {"La": "8 Si at 3.26 Å and 8 Ag at 3.39 Å", "Ag1": "2 Si at 2.59 Å (112° apart), 8 Ag (4 at 2.93 and 4 at 3.04 Å) and 2 La at 3.39 Å", "Ag2": "2 Si at 2.59 Å (113° apart), 8 Ag (4 at 2.93 and 4 at 3.04 Å) and 2 La at 3.39 Å", "Si": "1 Si at 2.36 Å, 4 Ag at 2.59 Å and 4 La at 3.26 Å"}, "lowest_mixture_of_other_formulas": [{"formula": "LaAg2Si2", "space_group": "I4/mmm", "share_of_atoms": 0.714, "formation_energy_eV_per_atom": -0.491, "structure_is_from": "the Materials Project"}, {"formula": "Ag", "share_of_atoms": 0.286}], "energy_above_that_mixture_meV_per_atom": 37}, "notes_on_the_results": {"notes": ["The relaxed crystal is itself among the listed phases, one from OQMD.", "No lower state came from starting with parallel spins."]}, "run_times": {"relaxation_and_ground_state": ["The learned potential PET-MAD, first guess at the structure, which DFT may not use (7 atoms): 10 s on 4 vCPUs (AMD EPYC).", "r²SCAN single point, 5 runs (7 atoms): from 8 s (64 k-points, spin-polarised) to 17 s (672 k-points) on 4 vCPUs, summing to 63 s.", "r²SCAN relaxation (7 atoms, 280 k-points, 6 steps): 10 s on 4 vCPUs (AMD EPYC 9R45).", "r²SCAN relaxation (7 atoms, 672 k-points, 4 steps): 12 s on 16 vCPUs (AMD EPYC).", "r²SCAN single point with band energies (7 atoms, 336 k-points, bands at 286 k-points): 28 s on 4 vCPUs (Intel Xeon Platinum 8488C).", "Together these used 11 vCPU-minutes."]}}